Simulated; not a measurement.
{"formula": "BaLaGa4", "space_group": "Immm", "property": "orbital make-up of the electronic states", "method": {"name": "r²SCAN, with Löwdin's projections of the states", "program": "our DFT code", "known_error": "In our tests on 61 crystals, our DFT code and VASP agreed within 0.05 eV on a centre and 1 point on a share nine times in ten, but another choice of orbitals often changes a share by 10 to 60% of itself, and typically moves a centre by 0.1 eV, or by 0.3 for an early metal's d and 0.7 for a metal's p."}, "notes": ["Our DFT code projects the states on free atoms' orbitals, made orthogonal by Löwdin's method, and our own script averages over energy, so counts and shares are approximate.", "A shell's centre is the mean energy of the middle 80% of its filled states, over all its element's atoms, and its marks are the means around their 10% and 90% points. Its count includes its share of the bonds, so a formally empty shell has one too.", "Energies are from the Fermi level, and states are counted down to −12 eV, or −17 for Ba 5p, La 5d, Ga 4s and Ga 4p. A shell may have gaps between its marks, so its centre is a mean and needn't be a level. Weight in a distant band can pull a mark far out, and the centre too.", "Densities of states are of both spins, and are converged to about 5%, except beside narrow peaks and in dips. Those at the Fermi level are averaged over about 0.1 eV, so beside a steep edge they take in its tail.", "The rest of the states lies in shells that aren't named, such as most elements' outer s, or in no orbital, as between the atoms. Most metals' empty p shells aren't projected on, so their neighbours' counts and shares take in part of that weight.", "The empty d shell of Ba is projected on for the shares, and not for the counts.", "The d shells of Ba and La are wide enough to take in part of the neighbours' states, so their weight in the filled states and at the Fermi level can be too high.", "The f shell of La is empty in the free atom, so its count is mixed in from other states, and its weight in the filled states and at the Fermi level depends much on the projection.", "These states are calculated without spin–orbit coupling, which would split Ba 5p."], "structure": {"cell": {"a": 4.317, "b": 7.62, "c": 9.55}, "sites": [["Ba", "2a", 0, 0, 0], ["La", "2c", 0.5, 0.5, 0], ["Ga", "8l", 0, 0.333, 0.2369]], "relaxed_in": "r²SCAN", "starting_structure": "a calculated one from the Alexandria database"}, "values": {"filled_shells": {"Ba 5p": {"electrons_per_atom": 5.9, "centre_eV": -13.25, "lower_mark_eV": -13.4, "upper_mark_eV": -12.2}, "La 5d": {"electrons_per_atom": 1.9, "centre_eV": -1.67, "lower_mark_eV": -6.4, "upper_mark_eV": -0.2}, "La 4f": {"electrons_per_atom": 0.1, "centre_eV": -1.2, "lower_mark_eV": -4.3, "upper_mark_eV": -0.2}, "Ga 4s": {"electrons_per_atom": 1.1, "centre_eV": -6.34, "lower_mark_eV": -8.3, "upper_mark_eV": -3.0}, "Ga 4p": {"electrons_per_atom": 2.4, "centre_eV": -2.09, "lower_mark_eV": -6.8, "upper_mark_eV": -0.3}}, "states_at_the_fermi_level_per_eV_per_atom": 0.51, "mean_states_per_eV_per_atom_in_ranges_from_the_fermi_level": {"−1.5 to 0 eV": 0.72, "−0.3 to 0 eV": 0.73, "0 to 0.3 eV": 0.4, "0 to 1.5 eV": 0.4}, "shares_at_the_fermi_level_percent": {"Ga 4p": 51, "La 5d": 25, "Ba 5d": 18, "La 4f": 2, "Ga 4s": 1, "the rest": 3}, "states_at_the_fermi_level_per_eV_per_atom_of_its_element": {"Ba 5d": 0.56, "La 5d": 0.75, "La 4f": 0.069, "Ga 4s": 0.01, "Ga 4p": 0.39}}, "ground_state": {"method": "r²SCAN", "program": "our DFT code", "energy_above_hull_meV_per_atom": 47, "magnetic_order": "none"}, "notes_on_the_results": {"notes": ["Within 1.5 eV of the Fermi level the density of states, per eV and atom and averaged over about 0.1 eV, is highest (0.98) at −0.70 eV. It stays above half of that from −1.98 to +0.03 eV, which reaches beyond those 1.5 eV. Within 1.5 eV of the Fermi level it is lowest (0.31) at +1.15 eV."]}, "run_times": {"this_property": ["Our DFT code, r²SCAN single point with density of states, 2 runs (6 atoms, 10×10×10 k-mesh, 18×18×18 k-mesh for the density of states): 95 s to 1.7 min each on 16 vCPUs (Intel Xeon).", "Of these, the runs added for the analysis of the shells (methods run: r²SCAN) used 25 vCPU-minutes.", "Of these, the runs added for the analysis of the Fermi level (methods run: r²SCAN) used 27 vCPU-minutes.", "A calculation may also rest on runs that weren't added for it."]}}